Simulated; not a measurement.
{"material": "amorphous As₂₉S₇₁", "nominal_atomic_percent": {"As": 29.0, "S": 71.0}, "how_its_cells_were_made": "A learned potential (a NEP) cooled 6 melts of about 100 atoms (starting temperature 1200 K) at 0.7 K/ps, under 0.3 GPa, and another, PET-MAD, annealed them. VASP, in r²SCAN+rVV10 without spin, then relaxed each glass's atoms and volume at 0 K. The melts were cooled under a load, which was chosen to bring six trial glasses near their measured densities. So fast a quench leaves more disorder than a real glass has, and the composition may really crystallise or unmix.", "cell": "Number 4 of 6. One cell's values scatter about the glass's.", "atoms_in_the_cell": {"As": 30, "S": 73}, "structure": {"method": "A learned potential's quench, last relaxed in r²SCAN+rVV10 by our DFT code.", "cubic_cell_side_angstrom": 13.992, "positions_angstrom": {"As": [[12.19, 13.26, 3.27], [6.62, 12.44, 5.84], [8.69, 9.83, 3.84], [2.85, 9.66, 2.37], [4.54, 8.23, 13.52], [10.98, 7.34, 12.82], [0.85, 9.8, 10.39], [8.4, 11.07, 8.11], [11.58, 0.56, 11.09], [12.22, 2.96, 5.39], [3.01, 4.42, 2.8], [4.35, 11.82, 11.76], [0.97, 4.54, 10.32], [7.11, 3.65, 9.03], [1.07, 4.4, 13.81], [2.12, 13.87, 7.62], [13.07, 12.38, 8.94], [7.45, 3.36, 12.22], [4.78, 1.31, 5.87], [11.34, 7.16, 8.61], [9.71, 13.11, 13.23], [6.63, 1.13, 1.53], [3.81, 13.91, 0.58], [10.41, 6.21, 5.82], [0.13, 11.02, 1.26], [10.7, 4.2, 0.57], [9.13, 7.37, 1.82], [5.82, 9.18, 6.73], [1.9, 11.39, 5.59], [7.43, 10.73, 12.37]], "S": [[0.14, 8.31, 11.99], [7.33, 8.59, 2.51], [10.68, 2.34, 6.94], [11.68, 2.99, 8.63], [1.92, 13.63, 5.35], [3.53, 7.98, 3.8], [4.55, 6.03, 0.14], [2.37, 11.61, 7.82], [8.84, 3.93, 10.51], [1.21, 5.82, 2.8], [5.07, 13.82, 2.52], [6.52, 5.7, 0.59], [12.47, 5.18, 5.82], [8.47, 11.58, 2.26], [13.33, 1.82, 8.47], [2.4, 3.71, 8.75], [7.56, 5.57, 12.82], [4.54, 11.81, 0.03], [1.28, 5.17, 7.71], [12.51, 9.03, 13.03], [0.66, 9.47, 2.84], [0.11, 2.42, 6.63], [7.25, 4.21, 3.45], [12.72, 12.5, 6.67], [4.44, 6.42, 7.41], [9.53, 11.32, 11.84], [8.85, 12.23, 6.17], [6.28, 11.91, 8.02], [5.9, 10.48, 4.82], [10.5, 8.48, 3.22], [5.72, 3.14, 10.77], [3.74, 3.39, 5.88], [11.94, 13.23, 12.93], [2.39, 4.09, 12.0], [3.61, 7.96, 11.43], [2.49, 8.59, 0.38], [12.47, 2.82, 1.0], [1.51, 13.23, 10.78], [12.89, 10.14, 9.31], [9.43, 0.85, 11.72], [7.11, 9.43, 10.47], [13.51, 2.79, 13.23], [9.09, 3.22, 3.73], [5.83, 6.96, 6.04], [9.64, 5.83, 7.97], [1.19, 12.73, 2.46], [8.42, 7.87, 10.56], [9.44, 8.61, 13.91], [1.88, 6.94, 4.4], [4.65, 6.25, 10.77], [11.86, 6.14, 0.63], [8.0, 9.0, 7.2], [0.84, 11.62, 11.87], [10.26, 8.68, 10.01], [5.34, 1.35, 13.65], [11.0, 13.11, 9.4], [4.27, 0.62, 7.96], [5.73, 6.67, 9.15], [5.96, 2.66, 3.18], [3.36, 13.86, 11.56], [1.48, 6.59, 9.26], [6.99, 1.88, 6.33], [10.45, 0.36, 2.28], [13.91, 0.3, 2.17], [2.27, 3.03, 1.17], [7.47, 1.51, 8.28], [11.39, 8.12, 6.52], [13.62, 10.94, 5.76], [12.01, 11.44, 1.87], [10.44, 4.45, 2.87], [8.89, 13.36, 3.21], [6.46, 12.51, 11.32], [2.34, 2.98, 4.43]]}}, "density": {"method": "The volume that VASP's r²SCAN+rVV10 gave after the learned potential's quench.", "known_error": "It was about 4% under the measured density in 32 chalcogenide glasses and films.", "g_per_cm3": 2.78}, "thermal_conductivity": {"method": "Calculated by the harmonic theory of Allen and Feldman, in r²SCAN+rVV10 without spin, by our plane-wave PAW DFT code. That relaxed the cell's atoms again at its volume, to 0.003 eV/Å, and found its force constants by perturbation theory, at 300 eV and Γ. They were interpolated to 4×4×4 wavevectors, with the long-ranged forces of the Born charges. A mode's diffusivity sums its couplings to the others by the heat flux, and we gave that sum's delta function a Gaussian's standard deviation of 0.55 meV, which is four spacings of the lower half of the modes. The modes have Bose–Einstein statistics, and the structure is frozen at every temperature. Anharmonicity, the long free paths of sound waves, any electrons' heat and a film's interfaces are left out.", "known_error": "It usually reads low, and it failed its check on changes. For about 35 chalcogenide glasses and films at room temperature, it gave a median of about 0.75 of the measured value, and 0.6 to 1.15 for eight in ten. Most bulk selenides read about 0.7, as did Ge₂Sb₂Te₅, the best-measured film, while one laboratory's films and two Te-rich glasses mostly read high. It followed the changes among bulk Ge–Ga–Se glasses, but among like tellurides it did worse than assuming none. Other temperatures are unchecked, and many such glasses soften or crystallise below 600 K.", "cautions": ["Some of these results are doubtful; see the notes after them."], "at_300_k_w_per_m_k": 0.173, "along_x_y_and_z_at_300_k_w_per_m_k": [0.163, 0.16, 0.195], "by_temperature_w_per_m_k": {"100 K": 0.148, "150 K": 0.161, "200 K": 0.167, "250 K": 0.171, "300 K": 0.173, "400 K": 0.175, "500 K": 0.176, "600 K": 0.177}, "notes_on_the_results": {"cautions": ["In this cell, some interpolated modes away from Γ are imaginary, and are left out."]}}, "dielectric_response": {"method": "Perturbation theory in r²SCAN+rVV10 by our DFT code, on one shifted k-point, with the ions' part from the harmonic modes at Γ. One soft mode can dominate that part in a cell.", "known_error": "These weren't checked against measurements, and defect levels in a quenched cell's gap can inflate them. In 99 chalcogenide cells the electronic constant was a median 6% above that of a method in VASP, and the static one 9%.", "electronic_dielectric_constant": 5.76, "static_dielectric_constant": 8.41, "mean_born_charges_e": {"As": 1.77, "S": -0.73}}, "run_times": ["r²SCAN+rVV10 relaxation, perturbation theory with a field and Allen–Feldman sums in our DFT code (103 atoms): 609 s on 16 vCPUs (AMD EPYC)."]}